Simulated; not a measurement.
{"formula": "MnAsO4", "space_group": "Pnma", "property": "magnetic ground state among collinear orders", "method": {"name": "r²SCAN+U (U = 1.7 eV on Mn)", "program": "dft", "known_error": "On oxides and halides with a U in our tests, it told rightly whether a magnet has a net moment or is an antiferromagnet in 158 of 184, missed measured ordered moments by 0.3 μB on average, and gave an order to 10 of 11 that really have none. Its competing phases and elements may have used any of our builds. Put on one zero, their energies agreed within 0.13 meV per atom in nine of ten, but about one magnetic run in fifty ended in another state."}, "notes": ["The moments are spins alone, and a site's is that within a sphere whose radius is about 0.4 of its atom's shortest bond.", "In our tests on oxides, the gap in r²SCAN with a U missed measured ones by 0.5 eV on average, and was about as often too wide as too narrow."], "caution": "Some of these results are doubtful; see the notes after them.", "structure": {"cell": {"a": 10.073, "b": 6.033, "c": 4.958}, "sites": [["Mn", "4c", 0.2197, 0.25, 0.0719], ["As", "4c", 0.4043, 0.25, 0.5899], ["O", "4c", 0.0683, 0.25, 0.8505], ["O", "4c", 0.3823, 0.25, 0.2538], ["O", "8d", 0.1727, 0.5369, 0.2505]], "relaxed_in": "r²SCAN+U (U = 1.7 eV on Mn)", "starting_structure": "a calculated one from the Alexandria database"}, "values": {"magnetic_order": "antiferromagnetic", "kind_of_order_is_decided_in_this_method": true, "net_moment_μB_per_formula_unit": 0.0, "site_moments_μB": {"Mn": [3.3, -3.3]}, "list_of_orders": [{"order": "the ground state's order (spins opposed in all of the Mn–Mn pairs at 3.95 Å, none at 5.34 Å and none at 6.03 Å)", "energy_meV_per_magnetic_atom": -6.7}, {"order": "spins opposed in half of the Mn–Mn pairs at 3.95 Å, none at 5.34 Å and none at 6.03 Å", "energy_meV_per_magnetic_atom": -4.7}, {"order": "spins opposed in half of the Mn–Mn pairs at 3.95 Å, half at 5.34 Å and none at 6.03 Å", "energy_meV_per_magnetic_atom": -4.7}, {"order": "spins opposed in all of the Mn–Mn pairs at 3.95 Å, all at 5.34 Å and none at 6.03 Å", "energy_meV_per_magnetic_atom": -4.4}, {"order": "parallel spins", "energy_meV_per_magnetic_atom": 0}]}, "ground_state": {"method": "r²SCAN+U", "program": "dft", "energy_above_hull_meV_per_atom": 36}, "notes_on_the_results": {"notes": ["By their coarse meshes of k-points, the list's energies can be several meV off.", "The crystal lies 36 meV per atom above another structure of this formula, a measured one (COD 4344916) in space group P2_1/c.", "Spins are opposed in all of the Mn–Mn pairs at 3.95 Å and in none at 4.96 Å. The spins form alternating (010) layers, 3.0 Å apart.", "This is the lowest state found from 14 collinear starts. The list's distances and energies, per Mn, are from rougher runs with fewer k-points, on the structure relaxed from parallel spins. With the full k-points, and relaxed only where that promised a gain, this state lies 6.7 meV per Mn below parallel spins. Relaxing this order promised next to no gain, so its structure is the one to which the parallel start relaxed. In rougher runs, whose k-points may differ, another magnetic order lies only 2.0 meV per Mn above the one that is given, and has a gap in r²SCAN+U that is about 0.6 eV narrower. The list leaves out further states, from −4.3 up.", "The electrons with a U may settle in several states, and this is the lowest that a search found in this cell."]}}